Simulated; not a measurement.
{"formula": "C3H12Li2N6O7S", "space_group": "C2/c", "property": "Bader charges", "method": {"name": "r²SCAN+rVV10, with Bader's analysis of the density", "program": "our DFT code", "known_error": "In our tests on over 100 crystals, our DFT code's and VASP's mean charges of an element differed by 0.01 e in the median, and by about 0.3 e at most, in perchlorates, where our DFT code's match a calculation with all the electrons."}, "notes": ["Sites are numbered by element in the order of the structure's list, and are given only where an element's atoms differ by 0.05 e or more.", "A Bader charge is not an oxidation state: in a salt it's usually smaller, and in an alloy it also counts how the atoms share the space.", "Our own script averages the atoms' charges, and gives any maximum of the density on a bond between two like atoms of a non-metal or metalloid to those atoms.", "The remaining notes are on the crystal's structure and ground state.", "The gap in r²SCAN+rVV10 is typically 20 to 30% too narrow, by our tests."], "values": {"mean_charges_e": {"Li": 0.91, "C": 2.02, "O": -1.41, "N": -1.31, "H": 0.48, "S": 4.09}, "charges_of_unlike_sites_e": {"O1": -1.34, "O2": -1.47, "O3": -1.46, "O4": -1.34}, "mean_basin_volumes_Å3": {"Li": 3.0, "C": 4.1, "O": 16.6, "N": 16.9, "H": 2.9, "S": 3.5}}, "structure": {"cell": {"a": 17.01, "b": 9.178, "c": 7.678, "beta": 112.79}, "sites": [["Li", "8f", 0.0707, 0.1923, 0.1695], ["C", "4e", 0, 0.4586, 0.25], ["C", "8f", 0.2455, 0.3312, 0.2362], ["O", "4e", 0, 0.3219, 0.25], ["O", "8f", 0.0042, 0.1755, 0.9093], ["O", "8f", 0.0771, 0.0121, 0.3059], ["O", "8f", 0.176, 0.2907, 0.243], ["N", "8f", 0.0639, 0.4646, 0.7306], ["N", "8f", 0.1796, 0.209, 0.6285], ["N", "8f", 0.247, 0.4159, 0.0949], ["H", "8f", 0.0522, 0.3593, 0.6865], ["H", "8f", 0.1043, 0.4753, 0.1912], ["H", "8f", 0.1248, 0.1588, 0.617], ["H", "8f", 0.1816, 0.2478, 0.5066], ["H", "8f", 0.1915, 0.433, 0.9839], ["H", "8f", 0.1967, 0.0496, 0.9073], ["S", "4e", 0, 0.9194, 0.25]], "relaxed_in": "r²SCAN+rVV10", "starting_structure": "a calculated one from the Materials Project"}, "ground_state": {"method": "r²SCAN+rVV10", "program": "our DFT code", "energy_above_hull_meV_per_atom": 2, "magnetic_order": "none"}, "run_times": {"this_property": ["Our DFT code, r²SCAN+rVV10 single point with Bader charges (62 atoms, 75 k-points): 27 s on 16 vCPUs (AMD EPYC)."]}}